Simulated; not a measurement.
{"formula": "Bi2FeHfO6", "space_group": "P2_1/c", "property": "altermagnetism and spin splitting", "method": {"name": "r²SCAN+U (U = 2.5 eV on Fe)", "program": "dft", "known_error": "Its classing of a given order agreed with a second analysis for all 137 antiferromagnets in our tests, so it is as sure as the calculated order and structure."}, "notes": ["The values leave out spin–orbit coupling.", "The remaining notes are on the crystal's structure and ground state.", "In our tests on oxides, the gap in r²SCAN with a U missed measured ones by 0.5 eV on average, and was about as often too wide as too narrow.", "With spin–orbit coupling a gap in r²SCAN+U is usually too narrow, so it needn't be nearer the real one than the gap without.", "r²SCAN+U can choose the wrong magnetic order, or give one to a crystal that really has none."], "caution": "The crystal's structure or ground state is in some doubt; see the notes after the results.", "values": {"is_altermagnet": false, "largest_spin_moment_within_a_sphere_μB": 3.47, "best_other_order_less_best_altermagnet_meV_per_magnetic_atom": -1.4}, "structure": {"cell": {"a": 5.578, "b": 6.016, "c": 9.561, "beta": 124.68}, "sites": [["Bi", "4e", 0.2399, 0.043, 0.7521], ["Fe", "2a", 0, 0, 0], ["Hf", "2d", 0.5, 0, 0.5], ["O", "4e", 0.1319, 0.1743, 0.4467], ["O", "4e", 0.2778, 0.6982, 0.444], ["O", "4e", 0.3688, 0.0368, 0.2474]], "relaxed_in": "r²SCAN+U (U = 2.5 eV on Fe)", "starting_structure": "a calculated one from the Alexandria database"}, "ground_state": {"method": "r²SCAN+U", "program": "dft", "energy_above_hull_meV_per_atom": 71, "magnetic_order": "antiferromagnetic"}, "notes_on_the_results": {"notes": ["In the calculated order, spins are parallel out to 5.58 Å, and opposed in half of the Fe–Fe pairs at 5.65 Å and in half at 5.72 Å. The real crystal's pattern can be another.", "It isn't an altermagnet, since a translation takes one spin's atoms to the other's, which makes the two spins' bands the same at every k-point. Of the orders that were searched, the best altermagnet lies 1.4 meV per Fe higher. That compares the best order of each sort on the structure and k-points of the search's rougher runs, and so leaves out what each gains by relaxing.", "The remaining notes are on the crystal's structure and ground state.", "The ground state's band edges weren't searched for again with spin–orbit coupling, so its gap with that may be too wide."]}}